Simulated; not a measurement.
{"series": "Permittivity and gap: perovskite SrTiO₃ with 4 Ca for Sr in 8 formula units, made neutral, with its cations in a quasi-random order, stress-free", "what_changes": "what makes it neutral", "about": "These values are gathered from the members' own records, and the series may have further members that aren't given here. A pair of members is compared in the methods that have both. The methods disagree on it if two put it in opposite orders, each by more than any stated margin, and it's otherwise too close to tell if one is within that margin. Signs are counted likewise. A percentage is null where the mean size is within the margin. Agreement between methods doesn't show that they're right.", "quantities": [{"quantity": "1000 over the mean static permittivity", "methods_and_checks": ["DFT in VASP at 0 K, in small ordered cells, from structures that the learned potential PET-MAD proposed. Each functional has its own relaxations. A ferroelectric cell's permittivity is that of one frozen domain. So a dopant or strain that makes it more polar can lower it here, and yet raise it at room temperature, by bringing the Curie point nearer. No such permittivity has a check against measurements. Of the checks against measurements that bear on such cells, r²SCAN+rVV10 passed 2 and missed 3, as the members' records say. It missed the check of changes with doping and alloying. A doped cell is one arrangement in one shape of cell, either of which can decide the sign of a change. Undoped SrTiO₃ is slightly ferroelectric here in r²SCAN+rVV10 and PBEsol, but not in the LDA, so a change that undoes this can raise its permittivity. The real crystal isn't polar even when cold, because of its ions' quantum motion, which is left out here."], "members": [{"member": "4 Hf for Ti", "note": "As the cell repeats, its added Ca and Hf atoms form an endless network of sites under 4 Å apart. By formal charges, its ions' shifts give a polarisation in µC/cm² of 8.5 in r²SCAN+rVV10, 8.3 in PBEsol and 7 in the LDA. Its own record lists a doubt.", "r²SCAN+rVV10": 15.6, "PBEsol": 16.7, "LDA": 16.5}, {"member": "4 Zr for Ti", "note": "As the cell repeats, its added Ca and Zr atoms form an endless network of sites under 4 Å apart. By formal charges, its ions' shifts give a polarisation in µC/cm² of 6.9 in r²SCAN+rVV10, 7.4 in PBEsol and 6.2 in the LDA. Its own record lists a doubt.", "r²SCAN+rVV10": 14.1, "PBEsol": 15.1, "LDA": 14.8}], "agreement": {"margin": 0.4, "all methods": {"on_each_member's_sign": {"agree": 2, "disagree": 0}, "on_each_pair's_order": {"agree": 1, "disagree": 0}}, "PBEsol against r²SCAN+rVV10": {"on_each_member's_sign": {"agree": 2, "disagree": 0}, "on_each_pair's_order": {"agree": 1, "disagree": 0}, "mean_difference": 1.05, "mean_absolute_difference_as_percent_of_the_mean_size": 7.1, "mean_absolute_difference_in_changes_between_members_as_percent_of_their_mean_size": 6.7}, "LDA against r²SCAN+rVV10": {"on_each_member's_sign": {"agree": 2, "disagree": 0}, "on_each_pair's_order": {"agree": 1, "disagree": 0}, "mean_difference": 0.8, "mean_absolute_difference_as_percent_of_the_mean_size": 5.4, "mean_absolute_difference_in_changes_between_members_as_percent_of_their_mean_size": 13.3}}}, {"quantity": "the permittivity between fields of ±1 MV/cm along the most polarisable axis", "methods_and_checks": ["DFT in VASP at 0 K, in small ordered cells, from structures that the learned potential PET-MAD proposed. Each functional has its own relaxations. Of the checks against measurements that bear on such cells, r²SCAN+rVV10 passed none and missed 1, as the members' records say. A doped cell is one arrangement in one shape of cell, either of which can decide the sign of a change."], "members": [{"member": "4 Hf for Ti", "note": "As the cell repeats, its added Ca and Hf atoms form an endless network of sites under 4 Å apart. The field switches it in r²SCAN+rVV10 and PBEsol. Its own record lists a doubt.", "r²SCAN+rVV10": 87.0, "PBEsol": 99.0, "LDA": 82.6}, {"member": "4 Zr for Ti", "note": "As the cell repeats, its added Ca and Zr atoms form an endless network of sites under 4 Å apart. The field switches it in r²SCAN+rVV10 and PBEsol. Its own record lists a doubt.", "r²SCAN+rVV10": 96.8, "PBEsol": 107.0, "LDA": 88.0}], "agreement": {"margin": 2.6, "all methods": {"on_each_member's_sign": {"agree": 2, "disagree": 0}, "on_each_pair's_order": {"agree": 1, "disagree": 0}}, "PBEsol against r²SCAN+rVV10": {"on_each_member's_sign": {"agree": 2, "disagree": 0}, "on_each_pair's_order": {"agree": 1, "disagree": 0}, "mean_difference": 11.1, "mean_absolute_difference_as_percent_of_the_mean_size": 12.1, "mean_absolute_difference_in_changes_between_members_as_percent_of_their_mean_size": 18.4}, "LDA against r²SCAN+rVV10": {"on_each_member's_sign": {"agree": 2, "disagree": 0}, "on_each_pair's_order": {"agree": 1, "disagree": 0}, "mean_difference": -6.6, "mean_absolute_difference_as_percent_of_the_mean_size": 7.2, "mean_absolute_difference_in_changes_between_members_as_percent_of_their_mean_size": 44.9}}}, {"quantity": "the gap, in eV", "methods_and_checks": ["DFT in VASP at 0 K, in small ordered cells, from structures that the learned potential PET-MAD proposed. Each functional has its own relaxations, but for the hybrids and any G₀W₀, which are on the r²SCAN+rVV10 structures. Of the checks against measurements that bear on such cells, HSE06 passed 1 and missed none, as the members' records say. A doped cell is one arrangement in one shape of cell, either of which can decide the sign of a change."], "members": [{"member": "4 Hf for Ti", "note": "As the cell repeats, its added Ca and Hf atoms form an endless network of sites under 4 Å apart. Its own record lists a doubt.", "r²SCAN+rVV10": 3.07, "PBEsol": 2.72, "LDA": 2.62, "HSE06": 4.24, "dielectric-dependent hybrid": 4.47}, {"member": "4 Zr for Ti", "note": "As the cell repeats, its added Ca and Zr atoms form an endless network of sites under 4 Å apart. Its own record lists a doubt.", "r²SCAN+rVV10": 3.15, "PBEsol": 2.79, "LDA": 2.7, "HSE06": 4.33, "dielectric-dependent hybrid": 4.53}], "agreement": {"margin": 0.02, "all methods": {"on_each_member's_sign": {"agree": 2, "disagree": 0}, "on_each_pair's_order": {"agree": 1, "disagree": 0}}, "PBEsol against r²SCAN+rVV10": {"on_each_member's_sign": {"agree": 2, "disagree": 0}, "on_each_pair's_order": {"agree": 1, "disagree": 0}, "mean_difference": -0.355, "mean_absolute_difference_as_percent_of_the_mean_size": 11.4, "mean_absolute_difference_in_changes_between_members_as_percent_of_their_mean_size": 12.5}, "LDA against r²SCAN+rVV10": {"on_each_member's_sign": {"agree": 2, "disagree": 0}, "on_each_pair's_order": {"agree": 1, "disagree": 0}, "mean_difference": -0.45, "mean_absolute_difference_as_percent_of_the_mean_size": 14.5, "mean_absolute_difference_in_changes_between_members_as_percent_of_their_mean_size": 0.0}, "HSE06 against r²SCAN+rVV10": {"on_each_member's_sign": {"agree": 2, "disagree": 0}, "on_each_pair's_order": {"agree": 1, "disagree": 0}, "mean_difference": 1.18, "mean_absolute_difference_as_percent_of_the_mean_size": 37.8, "mean_absolute_difference_in_changes_between_members_as_percent_of_their_mean_size": 12.5}, "dielectric-dependent hybrid against r²SCAN+rVV10": {"on_each_member's_sign": {"agree": 2, "disagree": 0}, "on_each_pair's_order": {"agree": 1, "disagree": 0}, "mean_difference": 1.39, "mean_absolute_difference_as_percent_of_the_mean_size": 44.7, "mean_absolute_difference_in_changes_between_members_as_percent_of_their_mean_size": 25.0}}}]}